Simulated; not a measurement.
{"formula": "CrNb3S6", "space_group": "P6_322", "property": "magnetocrystalline anisotropy and orbital moments", "method": {"name": "r²SCAN with spin–orbit coupling, in the projected form, by second variation, summed by tetrahedra, without the spins' canting", "program": "dft", "known_error": "On 20 ferromagnetic metals in our tests, given their measured structures and orders, it had the measured easy direction for 16 and the anisotropy constant within a factor of two for 10, but another order can reverse its sign. r²SCAN has no unique form for spins that can tilt. On 60 random magnets with small cells, in the DFT code but with smearing, older PAW data and coarser k-meshes, the spin–orbit part in its multicollinear form, which we trust less, differed from the projected form's by a median of 21%, and had the other sign for 6."}, "notes": ["The anisotropy is for 0 K, and includes the dipolar energy. We haven't tested the orbital moments against measurements.", "An element's sites are numbered as they come in the structure.", "The remaining notes are on the crystal's structure and ground state.", "Without a U, r²SCAN can turn an insulating sulfide or selenide with moments into a metal, as r²SCAN did GaV₄S₈ in our tests, though most such metals had no gap in HSE06 either.", "r²SCAN can give a metal moments that are too large, or that the real one lacks, and can choose the wrong order."], "values": {"anisotropy_constant_MJ_per_m3": -0.13, "anisotropy_energy_meV_per_magnetic_atom": -0.15, "easy_plane_at_right_angles_to": "c", "direction_is_clear_of_the_k_point_error": true, "spin_magnetisation_T": 0.2, "orbital_moments_μB": {"spins along c": {"Cr": -0.012, "Nb1": -0.007, "Nb2": 0.005}, "spins along a": {"Cr": -0.007, "Nb1": 0.0, "Nb2": -0.001}}}, "measured": ["The measured direction of the moments is in the basal plane, in a helix that propagates along c (quoted by Xie et al., arXiv:2305.08829, 2023).", "A measured direction is that of the real order, which may not be the calculated one, and can change with temperature.", "Measured: saturation moment per atom 0.27 μB (magnetometry).", "Measured: saturation moment per atom 0.29 μB (sqrt3 x sqrt3 Cr-intercalated 2H-NbS2, 4.2 K, M(H) magnetometry).", "Measured: saturation moment per atom 0.32 μB (hexagonal Nb3CoS6 type, single crystal, 2 K, SQUID magnetometry)."], "structure": {"cell": {"a": 5.786, "c": 12.206}, "sites": [["Cr", "2c", "1/3", "2/3", 0.25], ["Nb", "2a", 0, 0, 0], ["Nb", "4f", "1/3", "2/3", 0.5036], ["S", "12i", 0.0035, 0.3349, 0.1288]], "relaxed_in": "r²SCAN", "starting_structure": "a calculated one from the Materials Project"}, "ground_state": {"method": "r²SCAN", "program": "dft", "energy_above_hull_meV_per_atom": 0, "magnetic_order": "ferromagnetic"}, "notes_on_the_results": {"notes": ["Spin–orbit coupling is added to the collinear state by second variation. In r²SCAN the spin moments within atomic spheres are Cr 2.83, Nb1 0.03, Nb2 −0.05 μB.", "The spins lie in the plane at right angles to c. Along c they cost 0.146 meV per magnetic atom more, so K = −0.132 MJ/m³, to within about 0.054 from the k-points and how they are summed.", "In meV per magnetic atom, the energy along a less that along c is made of −0.137 from spin–orbit coupling in second variation with smearing, −0.001 from removing the smearing and −0.008 from the dipolar fields between the atoms (without a sample's shape). Half the change in each element's spin–orbit energy is Cr −0.062, Nb −0.067, S −0.006. That splits what two elements cause together equally between them, and would add up to the first part if second order were exact.", "Orbital moments are means over a site's atoms, projected on orthogonalised (Löwdin) atomic orbitals, in second variation, and positive where parallel to the atom's spin.", "The anisotropy field 2|K|/M would be 1.67 T, but no field, magnetic hardness or energy product is given as a value where μ₀M is under 0.2 T.", "The dipolar part is summed over the spin density of the run without spin–orbit coupling. It leaves out each atom's field on itself, taking an atom to be all the points that lie nearest to it. With touching spheres as the atoms, it would be −0.012 meV per magnetic atom, in place of −0.008.", "In its projected form, r²SCAN sees the spin density only along the direction that is being tested, so a tilt of the spins away from that direction has no exchange field. Symmetry lets the spins cant when they lie along some of these directions. The projected form leaves out the energy of that canting, which can exceed the whole anisotropy, and reverse its sign.", "The finest k-mesh has 1,176 points. The directions' energies are summed on it by tetrahedra, which have no smearing but converge more slowly with the k-mesh. The density, the spin and orbital moments and the elements' shares have a Gaussian smearing of 0.1 eV. The PAW data and the cutoff, of 528 eV, are the defaults of the DFT code."]}, "run_times": {"this_property": ["r²SCAN single point (20 atoms, 147 k-points, spin-polarised): 52 s on 4 vCPUs (Intel Xeon).", "NumPy and SciPy, dipolar sum over the spin density: 23 s on 4 vCPUs (Intel Xeon).", "r²SCAN single point with force-theorem magnetic anisotropy, continued from the converged state (20 atoms, 147 k-points, 1,176-point k-mesh for the non-self-consistent bands, spin-polarised): 7.5 min on 4 vCPUs (Intel Xeon).", "Together these used 35 vCPU-minutes."]}}